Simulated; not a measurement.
{"formula": "BaSe2S", "space_group": "P-42_1m", "property": "effective masses", "method": {"name": "r²SCAN+rVV10 without spin–orbit coupling or phonons, as the bare bands' conductivity masses, averaged over each edge's carriers at 300 K", "program": "The DFT code and BoltzTraP2 26.3.1", "known_error": "In our tests against HSE06 with spin–orbit coupling, r²SCAN's mean masses were 8% off for the electrons of 12 semiconductors and 13% off for the holes of nine, which were mostly too light."}, "notes": ["A carrier's mass is the harmonic mean over directions.", "The distance to the next band is the least at one k-point, among the states within 0.1 eV of the edge.", "Spin–orbit coupling splits a degenerate valence top, and can make the holes' density-of-states mass lighter.", "Coordinates of k are in the reciprocal axes of the conventional cell.", "The remaining notes are on the crystal's structure and ground state.", "The gap in r²SCAN+rVV10 is typically 20 to 30% too narrow, by our tests."], "values": {"electron_mass_mₑ": 0.54, "electron_masses_by_direction_mₑ": {"in the ab plane": 0.47, "along c": 0.82}, "electron_density_of_states_mass_mₑ": 0.84, "effective_density_of_conduction_states_at_300_K_per_cm3": 1.9e+19, "conduction_bottom_at": "near k = (0, 0, 0.15)", "distance_to_the_next_conduction_band_eV": 0.17, "hole_mass_mₑ": 2.1, "hole_masses_by_direction_mₑ": {"in the ab plane": 1.9, "along c": 2.4}, "hole_density_of_states_mass_mₑ": 3.6, "effective_density_of_valence_states_at_300_K_per_cm3": 1.7e+20, "valence_top_at": "Γ", "distance_to_the_next_valence_band_eV": 0.0}, "structure": {"cell": {"a": 7.139, "c": 4.301}, "sites": [["Ba", "2a", 0, 0, 0], ["Se", "4e", 0.1872, 0.6872, 0.4787], ["S", "2c", 0, 0.5, 0.1984]], "relaxed_in": "r²SCAN+rVV10", "starting_structure": "a calculated one from the Open Quantum Materials Database"}, "ground_state": {"method": "r²SCAN+rVV10", "program": "dft", "energy_above_hull_meV_per_atom": 52, "magnetic_order": "none"}, "notes_on_the_results": {"notes": ["Two bands meet at the valence top."]}, "run_times": {"this_property": ["r²SCAN+rVV10 single point with band energies, 2 runs (8 atoms, 48 k-points): 14 s (bands at 36 k-points) and 21 s (bands at 64 k-points) on 4 vCPUs (AMD EPYC).", "r²SCAN+rVV10 single point with band energies, 4 runs (8 atoms, 48 k-points): from 14 s (bands at 171 k-points) to 19 s (bands at 320 k-points) on 16 vCPUs (AMD EPYC), summing to 66 s.", "BoltzTraP2, band interpolation and Boltzmann transport (8 atoms, 5 bands, 499 irreducible k-points): 12 s on 4 vCPUs (AMD EPYC).", "Together these used 21 vCPU-minutes."]}}